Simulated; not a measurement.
{"formula": "MgMnVS4", "space_group": "Imm2", "property": "lattice thermal conductivity", "of": {"temperature_K": 300}, "method": {"name": "the phonons' Boltzmann equation with three-phonon, four-phonon and isotope scattering but none by electrons or spins, and wave-like tunnelling between branches, on forces from r²SCAN", "program": "The DFT code, phono3py 4.13 and FourPhonon 1.3, with our own scripts for the force constants", "known_error": "In our test on six metals, against the lattice's part in published calculations that have the electrons' scattering, three came within 15% and three were about 2 to 4 times too high, and four carbides and nitrides that we checked for their high values were 4 to 9 times too high."}, "notes": ["The crystal is taken as perfectly ordered, and any mixing of its elements on one kind of site, as in a solid solution, would usually lower the conductivity, and greatly if their masses differ widely.", "The conductivity is a mean over directions, for the perfect lattice as it is at 0 K, whether or not that survives to this temperature.", "The force constants were fitted to the forces in 100 randomly displaced supercells, without the long-range forces of Born charges, which need a gap.", "The forces are those of the ferromagnetic state that was calculated, at 0 K. Heat that the spins carry is left out, and so is their scattering of phonons. That scattering would lower the lattice's part, above all where the spins are disordered.", "In r²SCAN the crystal has no gap, or one of under 0.1 eV. Heat that electrons carry, which is most of a good metal's, is left out, and so is their scattering of phonons. In our test, InAs, InSb and black phosphorus, whose calculated gaps are under 0.1 eV, came within 13% of their measured conductivities. Cu, TiC and θ-TaN came within 15% of the lattice's part in published calculations that have that scattering, but W was 4 times as high. Al was about 2 to 3.5 times as high as published even without it. TiN, HfN, TaC and NbC, which were checked for their high values, were 4 to 9 times as high as published lattice parts.", "The strongest bonds set the cubic forces' share, which says little of a loosely held atom.", "The carriers' medians are weighted by the heat that each mode carries, and that of the free path needn't be the product of the other two. These medians follow whichever modes still carry the heat, so more scattering can raise them.", "Branches are counted from the lowest at each wavevector.", "The phonons' mesh has 630 wavevectors, and a listed mode's share of the heat is that of all its equivalent wavevectors together. The modes nearest Γ also stand for the longer waves that the mesh misses, so their shares, and those of the lowest frequencies, depend on the mesh.", "Tunnelling between branches is in the conductivity, and is left out of the shares of the heat and of the medians.", "An element's sites are numbered in the order in which the structure lists them.", "The heat capacity and the diffusivity too are the vibrations' alone.", "The supercells' electrons are smeared by 0.2 eV, which weakens any anomaly that comes from the Fermi surface.", "Wavevectors q are in the reciprocal axes of the conventional cell.", "The remaining notes are on the crystal's structure and ground state.", "Without a U, r²SCAN can turn an insulating sulfide or selenide with moments into a metal, as r²SCAN did GaV₄S₈ in our tests, though most such metals had no gap in HSE06 either.", "r²SCAN can give a metal moments that are too large, or that the real one lacks, and can choose the wrong order."], "caution": "Some of these results are doubtful; see the notes after them.", "values": {"conductivity_W_per_m_K": 5.1, "conductivity_by_axis_W_per_m_K": {"a": 5.2, "b": 4.8, "c": 5.3}, "isotopically_pure_conductivity_W_per_m_K": 5.1, "conductivity_in_100_nm_grains_W_per_m_K": 3.1, "conductivity_by_axis_within_one_100_nm_grain_W_per_m_K": {"a": 3.3, "b": 3.0, "c": 3.1}, "frequency_below_which_heat_is_carried_in_100_nm_grains_cm-1": {"50%": 63, "90%": 160}, "percent_of_heat_by_the_lowest_three_branches_in_100_nm_grains": 75, "lattice_thermal_diffusivity_mm2_per_s": 2.6, "isochoric_heat_capacity_MJ_per_m3_K": 1.94, "heat_carriers": {"median_free_path_nm": 56, "median_speed_km_per_s": 3.2, "median_lifetime_ps": 15, "percent_of_heat_capacity_that_carries_half_the_heat": 0.58}, "frequency_below_which_heat_is_carried_cm-1": {"50%": 51, "90%": 134}, "percent_of_heat_by_frequency_cm-1": {"0 to 20": 4, "20 to 40": 30, "40 to 60": 28, "60 to 80": 18, "80 to 100": 5, "100 to 120": 3, "120 to 140": 3, "140 to 160": 3, "160 to 180": 2, "over 180": 4}, "percent_of_heat_by_branch": {"1": 23, "2": 40, "3": 21, "4": 1, "5": 1, "6": 2, "7 to 42": 11}, "modes_that_carry_the_most_heat": [{"branch": 2, "at": "q = (0, 0, 1/5)", "equivalent_wavevectors": 2, "frequency_cm-1": 23, "speed_km_per_s": 3.5, "lifetime_ps": 130, "percent_of_heat": 3.1}, {"branch": 2, "at": "q = (1/9, 0, 0)", "equivalent_wavevectors": 2, "frequency_cm-1": 19, "speed_km_per_s": 3.5, "lifetime_ps": 160, "percent_of_heat": 3.1}, {"branch": 3, "at": "q = (0, 1/7, 0)", "equivalent_wavevectors": 2, "frequency_cm-1": 41, "speed_km_per_s": 6.0, "lifetime_ps": 41, "percent_of_heat": 3.1}, {"branch": 1, "at": "q = (0, 0, 1/5)", "equivalent_wavevectors": 2, "frequency_cm-1": 22, "speed_km_per_s": 3.5, "lifetime_ps": 130, "percent_of_heat": 3.0}, {"branch": 2, "at": "q = (1/9, 1/7, 1/5)", "equivalent_wavevectors": 8, "frequency_cm-1": 37, "speed_km_per_s": 3.6, "lifetime_ps": 38, "percent_of_heat": 2.9}, {"branch": 2, "at": "q = (0, 1/7, 0)", "equivalent_wavevectors": 2, "frequency_cm-1": 23, "speed_km_per_s": 3.5, "lifetime_ps": 99, "percent_of_heat": 2.6}, {"branch": 2, "at": "q = (1/9, 1/7, 0)", "equivalent_wavevectors": 4, "frequency_cm-1": 30, "speed_km_per_s": 3.4, "lifetime_ps": 61, "percent_of_heat": 2.3}, {"branch": 3, "at": "q = (1/9, 0, 1/5)", "equivalent_wavevectors": 4, "frequency_cm-1": 51, "speed_km_per_s": 6.0, "lifetime_ps": 19, "percent_of_heat": 2.2}], "heat_capacity_weighted_anharmonic_linewidth_percent_of_frequency": 1.7, "cubic_forces_at_classical_thermal_displacements_percent_of_harmonic": 20, "four_phonon_percent_of_heat_carrying_phonons_scattering": 5, "tunnelling_percent_of_conductivity": 6}, "structure": {"cell": {"a": 7.072, "b": 7.233, "c": 10.5}, "sites": [["Mg", "2a", 0, 0, 0], ["Mg", "2b", 0, 0.5, 0.2517], ["Mn", "4d", 0, 0.2457, 0.6134], ["V", "4c", 0.2686, 0, 0.3696], ["S", "4c", 0.235, 0, 0.6028], ["S", "4c", 0.2761, 0, 0.1342], ["S", "4d", 0, 0.2199, 0.3777], ["S", "4d", 0, 0.2606, 0.8547]], "relaxed_in": "r²SCAN", "starting_structure": "a calculated one from the Alexandria database"}, "ground_state": {"method": "r²SCAN", "program": "dft", "energy_above_hull_meV_per_atom": 52, "magnetic_order": "ferromagnetic"}, "notes_on_the_results": {"notes": ["Its phonons live so long that scattering by electrons, which is left out, may well dominate. So the conductivity may be several times too high, and fall too fast with temperature.", "The conductivity would be 5% higher without four-phonon scattering, and unchanged in the relaxation-time approximation.", "Our own correction for the longest sound waves, which phono3py's mesh samples poorly, gives 14% of the conductivity.", "The grains' walls are taken to scatter every phonon. The conductivity in grains includes 0.30 W/(m K) of tunnelling, which was calculated again with the walls' scattering added to the modes' widths. The values by axis within one grain include tunnelling.", "Tunnelling isn't calculated again for the mean values without four-phonon scattering and with one isotope of each element, but is held at 0.30 W/(m K).", "By the fitted force constants, the lowest optical mode at Γ is 107 cm⁻¹, with 48% of its kinetic energy on S (35% on S3 and 11% on S1) and 43% on Mn; and the lowest mode of the waves that double the cell, at q = (0, 1/2, 1/2), is 54 cm⁻¹, moving the atoms mostly along a, with 52% of its kinetic energy on S (17% on S4 and 16% on S3), 27% on V and 16% on Mn. A mode can be low because its atoms are heavy, so these shares needn't show which atom is held most loosely.", "A separate calculation of its harmonic spectrum, by frozen waves, found no imaginary mode at its own wavevectors."]}, "run_times": {"this_property": ["Drawing of randomly displaced supercells: 1 s on 4 vCPUs (AMD EPYC).", "r²SCAN single point, 104 runs (spin-polarised): from 23 s (42 atoms, 24 k-points) to 7.5 min (70 atoms, 50 k-points) on 16 vCPUs, summing to 2.5 h.", "phono3py and FourPhonon, phonon Boltzmann transport with three-phonon scattering and randomly sampled four-phonon processes, after a fit of force constants to given forces (14 atoms, 630 three-phonon q-points): 5.2 min on 16 vCPUs (AMD EPYC).", "Together these used 41 vCPU-hours."]}}